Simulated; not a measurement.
{"formula": "K2SrTa2O7", "space_group": "I4/mmm", "property": "infrared spectrum", "method": {"name": "r²SCAN, from the harmonic vibrations at Γ and the Born charges", "program": "dft", "known_error": "In our tests of r²SCAN on 200 measured infrared and Raman lines of 41 crystals, half of the frequencies were within 1.6% and nine in ten within 7%, soft ones worst, but no intensity was compared with a measurement."}, "notes": ["By symmetry, the optical modes are 4A1g + B1g + 5Eg, seen in Raman spectra alone; 5A2u + 6Eu, seen in infrared spectra alone; and B2u, seen in neither.", "Only a few kinds of bond are examined in naming a mode's motion, so it may also stretch others.", "The lines are at their harmonic, transverse frequencies. Stability away from Γ wasn't calculated. Intensities are areas, averaged over directions and for a mole of the formula as it's written. A relative one has the largest as 100, and is null where symmetry forbids the line. Brackets give the direction of the field that is absorbed. Only the main shares of the kinetic energy are given.", "The values leave out spin–orbit coupling.", "The remaining notes are on the crystal's structure and ground state.", "The gap in r²SCAN is typically 20 to 30% too narrow, by our tests."], "structure": {"cell": {"a": 3.979, "c": 21.774}, "sites": [["K", "4e", 0, 0, 0.1932], ["Sr", "2a", 0, 0, 0], ["Ta", "4e", 0, 0, 0.4033], ["O", "2b", 0, 0, 0.5], ["O", "4e", 0, 0, 0.3183], ["O", "8g", 0, 0.5, 0.0877]], "relaxed_in": "r²SCAN", "starting_structure": "a measured one from the Crystallography Open Database"}, "values": {"infrared_active_lines": 11, "strongest_line_cm-1": 148, "its_intensity_km_per_mol": 6029, "total_intensity_km_per_mol": 14382, "highest_polar_longitudinal_frequency_cm-1": 821, "lines": [{"frequency_cm-1": 67, "symmetry": "Eg", "relative_intensity": null, "raman_active": true, "kinetic_energy": "Ta 81%"}, {"frequency_cm-1": 100, "symmetry": "Eu (⊥ c)", "relative_intensity": 10, "raman_active": false, "kinetic_energy": "Sr 64%, K 26%"}, {"frequency_cm-1": 124, "symmetry": "Eu (⊥ c)", "relative_intensity": 7, "raman_active": false, "kinetic_energy": "K 56%, Ta 17%, Sr 17%"}, {"frequency_cm-1": 132, "symmetry": "Eg", "relative_intensity": null, "raman_active": true, "kinetic_energy": "K 86%"}, {"frequency_cm-1": 134, "symmetry": "A1g", "relative_intensity": null, "raman_active": true, "kinetic_energy": "Ta 77%, O 19%"}, {"frequency_cm-1": 139, "symmetry": "A2u (∥ c)", "relative_intensity": 5, "raman_active": false, "kinetic_energy": "K 84%"}, {"frequency_cm-1": 148, "symmetry": "Eu (⊥ c)", "relative_intensity": 100, "raman_active": false, "kinetic_energy": "O 68%, Ta 26%"}, {"frequency_cm-1": 157, "symmetry": "A2u (∥ c)", "relative_intensity": 0, "raman_active": false, "kinetic_energy": "Sr 84%"}, {"frequency_cm-1": 164, "symmetry": "A1g", "relative_intensity": null, "raman_active": true, "kinetic_energy": "K 96%"}, {"frequency_cm-1": 187, "symmetry": "Eg", "relative_intensity": null, "raman_active": true, "kinetic_energy": "O 93%"}, {"frequency_cm-1": 216, "symmetry": "Eu (⊥ c)", "relative_intensity": 0, "raman_active": false, "kinetic_energy": "O 96%"}, {"frequency_cm-1": 243, "symmetry": "Eg", "relative_intensity": null, "raman_active": true, "kinetic_energy": "O 98%"}, {"frequency_cm-1": 283, "symmetry": "B2u", "relative_intensity": null, "raman_active": false, "kinetic_energy": "O 100%"}, {"frequency_cm-1": 295, "symmetry": "Eu (⊥ c)", "relative_intensity": 0, "raman_active": false, "kinetic_energy": "O 99%"}, {"frequency_cm-1": 302, "symmetry": "B1g", "relative_intensity": null, "raman_active": true, "kinetic_energy": "O 100%"}, {"frequency_cm-1": 386, "symmetry": "A2u (∥ c)", "relative_intensity": 13, "raman_active": false, "kinetic_energy": "O 79%, Ta 17%"}, {"frequency_cm-1": 434, "symmetry": "A1g", "relative_intensity": null, "raman_active": true, "kinetic_energy": "O 88%"}, {"frequency_cm-1": 571, "symmetry": "Eg", "relative_intensity": null, "raman_active": true, "kinetic_energy": "O 100%", "motion": "stretches Ta–O"}, {"frequency_cm-1": 581, "symmetry": "A2u (∥ c)", "relative_intensity": 32, "raman_active": false, "kinetic_energy": "O 95%", "motion": "stretches Ta–O"}, {"frequency_cm-1": 585, "symmetry": "Eu (⊥ c)", "relative_intensity": 67, "raman_active": false, "kinetic_energy": "O 100%", "motion": "stretches Ta–O"}, {"frequency_cm-1": 785, "symmetry": "A2u (∥ c)", "relative_intensity": 4, "raman_active": false, "kinetic_energy": "O 98%", "motion": "stretches Ta–O"}, {"frequency_cm-1": 810, "symmetry": "A1g", "relative_intensity": null, "raman_active": true, "kinetic_energy": "O 93%", "motion": "stretches Ta–O"}]}, "ground_state": {"method": "r²SCAN", "program": "dft", "energy_above_hull_meV_per_atom": 0, "magnetic_order": "none"}, "notes_on_the_results": {"notes": ["The Born charges, as means over directions and each element's atoms, are 1.25 for K, 2.33 for Sr, 6.84 for Ta and −2.64 for O. A line's dipole needn't follow from the mean Born charges, since their principal values run from −5.67 to −1.23 for O."]}, "run_times": {"this_property": ["r²SCAN DFPT Γ-point phonons, permittivity and Born charges with their ground state (12 atoms, 64 k-points, further k-points of its own for the field's response): 71 s on 4 vCPUs (Intel Xeon Platinum 8488C)."]}}